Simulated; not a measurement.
{"step": "(CH3)2NNH2* → CH3N(CH2)NH2* + H*", "covered_by": "acac*, 4 in the cell, or 2.3 a nm²", "abbreviations": {"acac": "acetylacetonate, C5H7O2"}, "face": "Mo(110)", "about": "Part of a network of reactions for the thermal atomic layer deposition of Mo on itself. The slab was cut from the crystal at rev-vdW-DF2's lattice (a = 3.149 Å), and is 6.7 Å thick, with its lowest 50% of atoms held. In rev-vdW-DF2's tests of this slab with Cl, CO and an adatom, a finer k-mesh than the energies' moved an energy of adsorption by up to 0.03 eV (1.5%), a wider cell (where the site was the same) by 0.02 eV (0.8%), and more held layers by 0.02 eV (0.9%), where the percentages are of those energies' mean size. ", "method": "Plane-wave PAW DFT in our DFT code. rev-vdW-DF2 made the structures and vibrations, from starts that learned potentials proposed, and r²SCAN+rVV10, optB88-vdW and RPBE are single points on those structures. optB88-vdW is close kin to rev-vdW-DF2, so their agreement shows little. RPBE has no dispersion, so it binds large fragments too weakly, to the slab and to each other. A star marks what is adsorbed. Energies are electronic, with no zero-point energy unless they say so. PET-MAD ran with D3 dispersion. The slab is Mo100, with its lowest 50 atoms held, in a cell of 1.75 nm² by 25 Å, with a dipole correction. Its k-mesh is 2×2 shifted for structures and 3×3 for energies, which are extrapolated from a Gaussian smearing of 0.2 eV. Each energy had a search for lower electronic states. rev-vdW-DF2's also tested for a magnet, and the other methods have spin only where it found one. In a bond or a structure the slab's atoms are marked (s) and the layer's (l), and z is from the slab's highest atom under the layer alone. Atoms count as bonded within 1.22 times the sum of their covalent radii plus 0.1 Å, and hollows of different stacking aren't told apart. Wavenumbers are with the slab held still, so by the reduced mass the stretch of a bond to one of its atoms is too low, by up to about half where that atom is much the lighter. The layer is held still too, so the stretch of a heavy atom's bond to one of its light atoms can be several times too low. The layer's copies are spectators, and whatever the equation names is added to them. Every structure has that same count, which stay whole on the slab but are arranged anew, and its energy is taken against the layer alone, as its own search arranged it, which needn't be the lowest way. What is added can squeeze the spectators into the rest of a small cell, which can cost more than on a wide face at this coverage. Only a metal atom that is added, bare or in a complex, may bond to spectators, and not if one of its ligands is their like. Any other bond to one counts as another species, and so as another step. Whether such a layer would form, or last at a process's temperature, isn't tested here. Each reactant and product is at its lowest found, in a cell of its own with the whole layer.", "the_layer_alone_in_rev-vdW-DF2": {"copies_by_their_bonds": {"C to 1 Mo (×2); C to 2 Mo; O to 2 Mo (×2)": 3, "C to 2 Mo (×3); O to 2 Mo; O to 3 Mo": 1}}, "search": "The learned potential PET-MAD began 18 scans and 40 guesses with the bonds half made, tried tops in 112 further arrangements of the spectators, and refined the lowest. DFT tried 3 of its lowest paths, and a lower one may exist. Moves between sites, of the spectators too, are taken to be faster than the step.", "known_errors": ["Against 15 barriers of small molecules on Ru, Rh, Ir and NiAl, derived from measurements (three are those of functionals that match molecular beams, one of them RPBE), the mean absolute error was 0.41 eV (46% of the mean size) in rev-vdW-DF2, 0.50 (55%) in r²SCAN+rVV10, 0.35 (39%) in optB88-vdW and 0.16 (18%) in RPBE. On average rev-vdW-DF2 put the 7 from the gas 0.56 eV (77%) too low, the 5 splittings on the surface 0.29 eV (31%) too low and the 3 recombinations 0.28 eV (22%) too high. In rev-vdW-DF2, 29 differences between them of over 0.2 eV (0.87 on average) were 58% off, and 86% had the right sign. So rev-vdW-DF2 missed our pass mark (0.2 eV and 25%, with differences under 50% off and 85% right in sign). RPBE met it. Trends between faces are barely tested. No measured case had a halogen, a precursor or a large ligand, or was on Mo or a silicide.", "That check is of clean faces. Among spectators only two values were checked, water's binding among O on Ru and CO's barrier to burning among O on Rh (with 0.44 of a layer, against the measured 0.5), and the mean absolute error was 0.18 eV (20% of the mean size) in rev-vdW-DF2, 0.33 (37%) in r²SCAN+rVV10, 0.18 (21%) in optB88-vdW and 0.27 (30%) in RPBE. These are too few for a pass.", "A lower arrangement may exist. A fragment that is no step's reactant has seldom had such a start.", "Of 161 random states and tops on covered faces, a search twice as long from another seed found one lower by over 0.1 eV for 29 (18%), by 1.12 eV at most, and only a higher one for 25. It found one for 1 of the 2 that had none.", "In 14 random cases with no spin in the narrower cells, VASP's r²SCAN+rVV10 gave the saddles' heights over their two ends within 0.008 eV of this program's on average (1.0% of their mean size), and 0.04 eV at worst."], "outcome": "The top is a saddle that was converged on DFT's forces, with a negative curvature along its mode. DFT relaxations from its two sides gave the structures before and after it. Those could stop at 0.05 eV/Å, so either may be a shelf and no true minimum.", "top_above_the_reactants_eV": {"covered": {"rev-vdW-DF2": 0.48, "r²SCAN+rVV10": 0.51, "optB88-vdW": 0.57, "RPBE": 0.6, "range": "0.12 eV, 22% of their mean size (0.09 eV without RPBE)"}, "clean": {"rev-vdW-DF2": 0.5, "r²SCAN+rVV10": 0.52, "optB88-vdW": 0.58, "RPBE": 0.63}}, "top_above_the_free_molecule_eV": {"covered": {"rev-vdW-DF2": -0.72, "r²SCAN+rVV10": -0.88, "optB88-vdW": -0.62, "RPBE": 1.22, "range": "2.10 eV, 244% of their mean size (0.26 eV without RPBE)", "signs": "differ, but only by RPBE's"}, "clean": {"rev-vdW-DF2": -1.28, "r²SCAN+rVV10": -1.46, "optB88-vdW": -1.22, "RPBE": 0.02}}, "rise_of_the_top_from_the_clean_face_eV": {"rev-vdW-DF2": 0.56, "r²SCAN+rVV10": 0.58, "optB88-vdW": 0.6, "RPBE": 1.2, "range": "0.64 eV, 87% of their mean size (0.04 eV without RPBE)", "signs": "agree"}, "rates": {"about": "By transition-state theory, at kT/h over the highest in free energy of the top and the two sides, with no tunnelling, diffusion or count of equivalent paths. Where two fragments meet, a constant is per site, and is to be multiplied by both coverages. The adsorbate's atoms vibrate harmonically on a rigid slab, with imaginary modes and those under 50 cm⁻¹ raised to that, which understates the entropy of what is loosely bound. They leave out the layer's own vibrations and the entropy of its arrangements. The products apart have no energy here, so no rise to them is counted.", "°C": [200, 300, 400], "forward": {"rev-vdW-DF2_zero_point_change_to_the_top_eV": -0.16, "rev-vdW-DF2_prefactor_over_the_top_at_300_°C_per_s": "4.2e+12", "log10_rate_constant_per_s": {"rev-vdW-DF2": [9.2, 9.9, 10.3], "r²SCAN+rVV10": [8.9, 9.6, 10.1], "optB88-vdW": [8.2, 9.1, 9.6], "RPBE": [7.9, 8.7, 9.4], "range": [1.3, 1.2, 0.9], "range_without_RPBE": [1.0, 0.8, 0.7]}}, "from_the_gas": {"about": "Of an ideal gas that is trapped at every collision, and then either leaves or takes this step, on 15 sites a nm². It assumes a free way to where the path begins, which may be a ready hole in the layer, so the real chance may be orders of magnitude lower.", "collisions_per_site_and_s_at_10_Pa": [10000.0, 9500.0, 8700.0], "log10_chance_per_collision_if_the_way_in_is_free": {"rev-vdW-DF2": [0.0, 0.0, -0.2], "r²SCAN+rVV10": [0.0, 0.0, 0.0], "optB88-vdW": [0.0, -0.2, -0.6], "RPBE": [-18.1, -15.9, -14.2], "range": [18.1, 15.9, 14.2], "range_without_RPBE": [0.0, 0.2, 0.6]}}}, "in_rev-vdW-DF2": {"apart": {"(CH3)2NNH2*": "N to 1 Mo (×2)", "H*": "H to 3 Mo"}, "along_the_path": {"before": {"eV_against_the_top_on_the_structures_mesh": -0.49, "parting_C1–H2_Å": 1.11, "bonded": "N to 1 Mo (×2)"}, "top": {"eV_against_the_top_on_the_structures_mesh": 0.0, "parting_C1–H2_Å": 1.46, "bonded": "C to 1 Mo; H to 1 Mo; N to 1 Mo (×2)"}, "after": {"eV_against_the_top_on_the_structures_mesh": -0.96, "parting_C1–H2_Å": 2.75, "bonded": "C to 1 Mo; H to 3 Mo; N to 1 Mo (×2)"}}, "at_the_top": {"bonds_to_the_slab_Å": {"C1–Mo(s)": [2.42], "H2–Mo(s)": [1.82], "N5–Mo(s)": [2.36], "N10–Mo(s)": [2.28]}, "own_bonds_Å": {"C1–N5": 1.47, "N5–C6": 1.48, "N5–N10": 1.47}, "bader_charge_e": -0.24, "bader_charges_e": {"C1": 0.09, "N5": -0.69, "C6": 0.27, "N10": -0.74}, "work_function_eV": {"the_layer_alone": 3.74, "with_it": 3.4}, "wavenumbers_cm-1": "1078i 119 146 181 196 259 301 322 450 479 505 626 639 738 786 936 995 1059 1090 1122 1153 1196 1271 1378 1392 1422 1440 1560 1728 2851 2899 2972 3014 3057 3191 3271", "to_the_nearest_spectators_Å": ["H11–O(l) 1.91", "H3–H(l) 2.19", "H9–H(l) 2.23"], "structure_Å": "C1 0.00 0.00 2.19; H2 1.14 -0.38 1.35; H3 0.56 -0.32 3.09; H4 -1.02 -0.39 2.28; N5 -0.05 1.47 2.11; C6 -0.76 2.08 3.26; H7 -0.28 1.77 4.20; H8 -0.74 3.17 3.14; H9 -1.80 1.73 3.23; N10 1.34 1.94 2.06; H11 1.37 2.94 2.32; H12 1.91 1.41 2.74; Mo(s) 0.13 -0.63 -0.14; Mo(s) -0.82 1.89 -0.08; Mo(s) 1.96 1.86 -0.14; O(l) 2.38 4.42 1.63; H(l) 2.02 -1.95 2.91; H(l) -3.85 0.91 2.94"}}, "notes": ["Some of the clean face's values are from a cell of another width.", "In RPBE the reactant lies above the free molecule at this structure, so barriers and rates from that state mean little there."], "doubts": ["The barrier to getting through the layer from the gas has no estimate here, and may be what limits this step."], "run_times": ["a search for a fragment's layers with the learned potential PET-MAD (212 atoms): 4,289 s on 16 vCPUs (AMD EPYC).", "anneals by molecular dynamics, and relaxations with a learned potential, and not DFT (156 atoms): 136 s on one shared H100.", "relaxations with a learned potential, and not DFT (156 atoms): 3 s on one shared H100.", "rev-vdW-DF2 relaxation of a slab in our DFT code, 4 runs (156 atoms): 498 to 811 s each on 16 vCPUs (AMD EPYC).", "a run of our DFT code that needed more memory, 3 runs (156 to 168 atoms): 304 to 441 s each on 16 vCPUs (AMD EPYC, Intel Xeon).", "rev-vdW-DF2 single point on a slab in our DFT code, with a search for lower electronic states, 3 runs (156 to 168 atoms): 315 to 485 s each on 32 vCPUs (AMD EPYC).", "a search for a fragment's poses with the learned potential PET-MAD (112 atoms): 461 s on 16 vCPUs (AMD EPYC).", "a search for a step's saddles with the learned potential PET-MAD, 2 runs (112 to 168 atoms): 1,133 to 4,328 s each on 16 vCPUs (AMD EPYC, Intel Xeon).", "a search for a fragment's poses among spectators with the learned potential PET-MAD (168 atoms): 1,193 s on 16 vCPUs (Intel Xeon).", "rev-vdW-DF2 search for a saddle and its ends in our DFT code, with the learned potential PET-MAD choosing the steps (168 atoms): 6,220 s on 16 vCPUs (Intel Xeon).", "r²SCAN+rVV10 single point on a slab in our DFT code, with a search for lower electronic states, 2 runs (156 to 168 atoms): 346 to 420 s each on 16 vCPUs (AMD EPYC).", "optB88-vdW single point on a slab in our DFT code, with a search for lower electronic states, 2 runs (156 to 168 atoms): 117 to 179 s each on 16 vCPUs (AMD EPYC).", "RPBE single point on a slab in our DFT code, with a search for lower electronic states, 2 runs (156 to 168 atoms): 149 to 265 s each on 16 vCPUs (AMD EPYC, Intel Xeon).", "rev-vdW-DF2 single point on a slab in our DFT code, with a search for lower electronic states (156 atoms): 78 s on 16 vCPUs (AMD EPYC).", "rev-vdW-DF2 force constants of an adsorbate by finite differences in our DFT code, 2 runs (168 atoms): 2,024 to 3,634 s each on 16 vCPUs (Intel Xeon)."]}